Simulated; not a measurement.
{"formula": "PbHBrF2", "space_group": "P2_1/m", "property": "relaxed structure and formation energy", "method": {"name": "r²SCAN", "program": "dft", "known_error": "On oxides and halides in our tests, it missed measured formation enthalpies by 0.07 eV per atom and volumes by 1% on average. Its competing phases and elements may have used any of our builds. Put on one zero, their energies agreed within 0.13 meV per atom in nine of ten, but about one magnetic run in fifty ended in another state."}, "notes": ["A learned potential took the relaxation's first steps, and DFT finished it. No distortion of lower symmetry was looked for, except any that an order of spins or orbitals brings, so the crystal may be unstable against one.", "The values with spin–orbit coupling rest on a further run, with no atom moved. All the others leave it out. In our tests on four compounds of Pb, formation energies lay 0.12 eV per atom below measured enthalpies on average without the coupling, and 0.03 below with it.", "The hull is built from a list of measured and predicted phases of these elements, in the same method. Most of those were relaxed by a learned potential and then loosely by DFT, which in a few left the potential's cell as it was.", "Without spin–orbit coupling, which lowers free atoms of Tl, Pb, Bi and Po, the cohesive energy is too high.", "The formation energy leaves out zero-point energy, which matters with so much hydrogen.", "A label such as F1 counts that element's sites, in the structure's order.", "The formation energy is relative to fcc Pb, H₂ molecules, solid Br₂ and F₂ molecules.", "Our list of phases has no other structure of this formula, so none was compared.", "Without spin–orbit coupling, the gap in r²SCAN of a halide of Tl or Pb is typically about 10% too narrow.", "With spin–orbit coupling a gap in r²SCAN is usually too narrow, so it needn't be nearer the real one than the gap without."], "structure": {"cell": {"a": 5.435, "b": 4.278, "c": 7.426, "beta": 103.85}, "sites": [["Pb", "2e", 0.1455, 0.25, 0.2394], ["H", "2e", 0.3832, 0.25, 0.8816], ["Br", "2e", 0.7262, 0.25, 0.4374], ["F", "2e", 0.1125, 0.25, 0.8886], ["F", "2e", 0.5659, 0.25, 0.8885]], "relaxed_in": "r²SCAN", "before_relaxation": {"source": "a calculated one from the Alexandria database", "space_group": "P2_1/m", "cell": {"a": 5.429, "b": 4.336, "c": 7.552, "beta": 102.24}, "sites": [["Pb", "2e", 0.1632, 0.25, 0.2424], ["H", "2e", 0.3667, 0.25, 0.8733], ["Br", "2e", 0.7326, 0.25, 0.4463], ["F", "2e", 0.1202, 0.25, 0.8882], ["F", "2e", 0.5561, 0.25, 0.8717]]}}, "values": {"formation_energy_eV_per_atom": -1.756, "energy_above_hull_meV_per_atom": 19, "cohesive_energy_eV_per_atom": 3.4, "band_gap_eV": 3.7, "gap_is_direct": false, "least_direct_gap_eV": 3.85, "density_g_per_cm3": 6.46, "volume_Å3_per_atom": 16.76, "magnetic_order": "none", "formation_energy_with_spin_orbit_eV_per_atom": -1.686, "band_gap_with_spin_orbit_eV": 3.22, "least_direct_gap_with_spin_orbit_eV": 3.28, "dimensions_of_bonding": 3, "is_polar": false, "nearest_neighbours_Å": {"H–F": 0.98, "Pb–F": 2.57, "Pb–Br": 2.99}, "neighbours": {"Pb": "5 F (1 at 2.57, 2 at 2.61 and 2 at 2.94 Å) and 4 Br (1 at 2.99, 1 at 3.15 and 2 at 3.17 Å)", "H": "1 F at 0.98 Å, facing 1 F at 1.48 Å (F–H···F 175°)", "Br": "4 Pb (1 at 2.99, 1 at 3.15 and 2 at 3.17 Å)", "F1": "1 H at 1.48 Å (bonded to another atom) and 3 Pb (1 at 2.57 and 2 at 2.61 Å)", "F2": "1 H at 0.98 Å and 2 Pb at 2.94 Å (Pb–F–Pb 93°)"}, "lowest_mixture_of_other_formulas": [{"formula": "PbBrF", "space_group": "P4/nmm", "share_of_atoms": 0.6, "formation_energy_eV_per_atom": -1.86, "structure_is_from": "the Materials Project"}, {"formula": "HF", "space_group": "Cmc2_1", "share_of_atoms": 0.4, "formation_energy_eV_per_atom": -1.647, "structure_is_from": "our own calculations"}], "energy_above_that_mixture_meV_per_atom": 19}, "notes_on_the_results": {"notes": ["Through its 4 Br and 5 F, Pb shares faces with 2 Pb, edges with 6 Pb, and corners with 2 Pb.", "No moments survive from a start with parallel spins.", "The band gap is indirect, from a point near k = (0.42, 0.33, −0.62) to a point near k = (0, 0.33, 0). The least direct gap lies at the zone-boundary point k = (0, 0, 0.5). Here k is in the reciprocal axes of the conventional cell."]}, "run_times": {"relaxation_and_ground_state": ["The learned potential PET-MAD, first guess at the structure, which DFT may not use (10 atoms): 11 s on 4 vCPUs (Intel Xeon).", "r²SCAN single point, 2 runs (10 atoms): 5 s (36 k-points) and 12 s (60 k-points, spin-polarised) on 4 vCPUs (Intel Xeon).", "r²SCAN relaxation (10 atoms, 60 k-points, 10 steps): 19 s on 4 vCPUs (Intel Xeon).", "r²SCAN relaxation (10 atoms, 240 k-points, 2 steps): 8 s on 16 vCPUs (Intel Xeon).", "r²SCAN single point with band energies, 2 runs (10 atoms, 60 k-points): 8 s (bands at 48 k-points) and 13 s (bands at 120 k-points) on 4 vCPUs (Intel Xeon).", "r²SCAN+SOC single point with band energies, 2 runs (10 atoms, 36 k-points): 4 s (with a search for the band edges over many further k-points) and 9 s (bands at 14 k-points) on 16 vCPUs.", "Together these used 10 vCPU-minutes."]}}